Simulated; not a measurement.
{"material": "bilayer LiAlP₂S₆", "family": "van der Waals bilayers", "design": {"layer": "LiAlP2S6"}, "joint": "bilayer LiAlP₂S₆", "method": "Two layers in vacuum, at 0 K, with their atoms and lattice relaxed in r²SCAN+rVV10 (PAW, 500 eV, and 700 eV for the lattice). They are also pressed up to 1.2 Å closer and relaxed again, and the lower minimum is kept. Stiffnesses are those between the layers' centres of mass, with each plane of atoms free to move as a whole, and that for shear is the mean of two directions. The parted layers keep the joint's lattice. Where a crystal has two unlike gaps that alternate, only one is calculated. Band gaps are found on a k-mesh, where any spin–orbit shift is r²SCAN's, and any shift to HSE06 is interpolated from a mesh that may be coarser. Energies and forces have no spin–orbit coupling or dipole correction. No other stacking, magnetic order or charge-density wave is sought.", "check_against_measurements": {"summary": "Against the shear modes of few-layer graphene, hBN and 18 stacks of chalcogenides, measured by Raman scattering or pump and probe, the mean shear stiffness was 38% off in a change between two of them, and it met the check's bar only without Bi₂Te₃ (Zhao et al., 2014), which had been set aside beforehand. It was too low in every case, and by 26 to 62% in the tellurides, among them MnBi₂Te₄ (Bartram et al., 2022), the only magnet or ternary, and one crystal's softer direction was threefold off (Froehlicher et al., 2017). Against breathing modes the normal stiffness was too low in 17 of 20 crystals, and most of its error is from Bi₂Te₃ and MnBi₂Te₄, whose measurements others contradict. The gap was 0.15 Å wider on average than 26 bulk crystals' (Crystallography Open Database), or 0.08 Å without the four whose outermost atoms are pnictogens. The work of separation missed its bar, and at 0.19 J/m² off in a change did no better than predicting none.", "properties": {"shear stiffness": {"bar": "met", "least_change_taken_as_resolved": "40%"}, "normal stiffness": {"bar": "missed, with an error in a change of 76% on all 20 crystals, against a bar of 28%, and 104% for predicting no change", "least_change_taken_as_resolved": "80%"}, "gap between the layers": {"bar": "missed, with an error in a change of 0.33 Å, against a bar of 0.15, and 0.64 for predicting no change", "least_change_taken_as_resolved": "0.35 Å"}}, "failed": {"work of separation": "an error in a change of 0.19 J/m², against a bar of 0.10 and 0.19 for predicting no change"}}, "start": "The layers began as they lie in a library's structure of the crystal, which a learned potential had relaxed. Their gap began at 3.16 Å. Once relaxed, they were pressed 1.2 Å closer and relaxed again, which led to the same energy, within 0.002 J/m².", "spins": "The calculation has no spin polarisation.", "k_mesh": [10, 10], "values": {"normal_stiffness_GPa_per_nm": 44.8, "breathing_mode_per_cm": 42.9, "breathing_mode_share_of_rigid_motion": 1.0, "shear_stiffness_GPa_per_nm": 13.9, "shear_modes_per_cm": [23.0, 24.6], "gap_between_outermost_nuclei_angstrom": 2.929, "nearest_atoms": "S–S", "nearest_distance_angstrom": 3.67, "work_of_separation_J_per_m2": 0.215, "rigid_pull_angstrom_and_J_per_m2": [[-0.3585, 0.0422], [-0.1785, 0.0087], [0.0015, 0.0], [0.1815, 0.0062], [0.3615, 0.0206], [0.5415, 0.0387], [0.7215, 0.0578], [0.9015, 0.0763], [1.0815, 0.0933]], "one_layer_as_it_lies_in_the_joint": {"method": "HSE06 without spin–orbit coupling", "band_gap_eV": 3.95}, "bilayer": {"method": "HSE06 without spin–orbit coupling", "band_gap_eV": 3.81}}, "structure_before_relaxing": {"lattice_angstrom": [[6.2343, 0.0, 0.0], [-2.4673, 5.7253, 0.0], [0.0, 0.0, 25.92]], "symbols": ["Li", "P", "S", "Al", "S", "P", "S", "S", "S", "S", "Li", "S", "S", "P", "P", "S", "S", "Al", "S", "S"], "positions_angstrom": [[5.323, 1.506, 9.878], [-1.226, 4.551, 9.515], [0.19, 3.521, 8.445], [2.155, 3.59, 9.878], [4.275, 3.61, 11.173], [2.402, 0.59, 10.241], [1.441, 5.423, 11.311], [1.27, 1.84, 11.382], [3.412, 5.096, 8.374], [2.976, 1.636, 8.583], [2.021, 0.18, 16.042], [-1.547, 3.891, 17.475], [1.465, 2.316, 17.546], [4.942, 1.097, 15.679], [-0.131, 2.861, 16.405], [3.436, 1.989, 14.609], [4.368, 0.051, 17.337], [2.721, 3.822, 16.042], [3.607, 5.572, 14.538], [0.602, 3.802, 14.747]], "layer": [0, 0, 0, 0, 0, 0, 0, 0, 0, 0, 1, 1, 1, 1, 1, 1, 1, 1, 1, 1]}, "structure": {"lattice_angstrom": [[6.1701, -0.0123, 0.0], [-2.4532, 5.6592, 0.0], [0.0, 0.0, 25.92]], "symbols": ["Li", "P", "S", "Al", "S", "P", "S", "S", "S", "S", "Li", "S", "S", "P", "P", "S", "S", "Al", "S", "S"], "positions_angstrom": [[5.284, 1.487, 10.016], [-1.204, 4.503, 9.65], [0.197, 3.479, 8.585], [2.138, 3.555, 10.016], [4.247, 3.559, 11.305], [2.394, 0.587, 10.373], [1.44, 5.371, 11.441], [1.24, 1.811, 11.495], [3.384, 5.063, 8.53], [2.968, 1.628, 8.728], [1.981, 0.165, 15.902], [-1.555, 3.844, 17.334], [1.428, 2.247, 17.389], [4.871, 1.064, 15.546], [-0.154, 2.82, 16.268], [3.372, 1.939, 14.477], [4.297, 0.023, 17.19], [2.673, 3.756, 15.903], [3.572, 5.499, 14.424], [0.565, 3.752, 14.614]], "layer": [0, 0, 0, 0, 0, 0, 0, 0, 0, 0, 1, 1, 1, 1, 1, 1, 1, 1, 1, 1]}, "run_times": ["r²SCAN+rVV10 relaxation of the lattice in the DFT code, 2 runs (20 atoms): 585 to 796 s each on 16 vCPUs (AMD EPYC, Intel Xeon).", "r²SCAN+rVV10 relaxation, 3 runs (10 to 20 atoms): 34 to 149 s each on 16 vCPUs (AMD EPYC, Intel Xeon).", "r²SCAN+rVV10 single points, 9 runs (20 atoms): 229 to 693 s each on 16 vCPUs (AMD EPYC, Intel Xeon).", "r²SCAN+rVV10 band edges, 4 runs (10 to 20 atoms): 8 to 25 s each on 16 vCPUs (AMD EPYC, Intel Xeon).", "HSE06 band edges, 2 runs (10 to 20 atoms): 27 to 121 s each on 16 vCPUs (AMD EPYC)."]}